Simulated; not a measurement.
{"formula": "Cs3OAt", "space_group": "P6_3/mmc", "property": "relaxed structure and formation energy", "method": {"name": "r²SCAN+rVV10", "program": "our DFT code", "known_error": "On compounds with a large volume per atom in our tests, it missed measured formation enthalpies by 0.06 eV per atom and volumes by 1.7% on average."}, "notes": ["A learned potential took the relaxation's first steps, and DFT finished it. No distortion of lower symmetry was looked for, except any that an order of spins or orbitals brings, so the crystal may be unstable against one.", "The values with spin–orbit coupling rest on a further run, with no atom moved. All the others leave it out. In our tests on six compounds, our DFT code and VASP differed by 0.01 eV per atom on average in the coupling's effect on the formation energy.", "The hull is built from a list of measured and predicted phases of these elements, in the same method. Most of those were relaxed by a learned potential and then loosely by DFT, which in a few left the potential's cell as it was.", "The formation energy is relative to bcc Cs, O₂ molecules and solid At₂ (a calculated form, as the solid has never been made).", "Rough estimates, from structures that learned potentials relaxed, put some other structures of this formula higher, and DFT didn't calculate them.", "Nearly all the compounds of At from which the hull is built are copies of like elements' compounds, so a missing competing phase is likelier than usual.", "Spin–orbit coupling, left out unless a result names it, is strong in At. In our r²SCAN tests it raised four astatides' formation energies by 0.2 eV per At atom, lowered KAtF₄'s by as much, and narrowed the astatides' gaps by up to 0.9 eV.", "Astatine has no stable isotope, so this crystal is radioactive.", "The gap in r²SCAN+rVV10 is typically 20 to 30% too narrow, by our tests."], "structure": {"cell": {"a": 8.099, "c": 7.098}, "sites": [["Cs", "6h", 0.8449, 0.6898, 0.25], ["O", "2a", 0, 0, 0], ["At", "2c", "1/3", "2/3", 0.25]], "relaxed_in": "r²SCAN+rVV10", "before_relaxation": {"source": "a guess, made by putting other elements into another crystal's structure, with its cell estimated from like compounds, by learned potentials and a fit to DFT's volumes", "space_group": "P6_3/mmc", "cell": {"a": 8.221, "c": 7.199}, "sites": [["Cs", "6h", 0.8466, 0.6932, 0.25], ["O", "2a", 0, 0, 0], ["At", "2c", "1/3", "2/3", 0.25]]}}, "values": {"formation_energy_eV_per_atom": -1.435, "energy_above_hull_meV_per_atom": 0, "band_gap_eV": 1.83, "gap_is_direct": true, "least_direct_gap_eV": 1.83, "density_g_per_cm3": 5.15, "volume_Å3_per_atom": 40.32, "magnetic_order": "none", "formation_energy_with_spin_orbit_eV_per_atom": -1.393, "band_gap_with_spin_orbit_eV": 1.82, "least_direct_gap_with_spin_orbit_eV": 1.82, "dimensions_of_bonding": 3, "is_polar": false, "nearest_neighbours_Å": {"Cs–O": 2.81, "Cs–At": 4.05}, "neighbours": {"Cs": "2 O at 2.81 Å (78° apart), 8 Cs (2 at 3.77, 4 at 4.16 and 2 at 4.33 Å) and 4 At (2 at 4.05 and 2 at 4.34 Å) [CsO₂At₄ octahedron, uneven bonds, angles 78 to 110°]", "O": "6 Cs at 2.81 Å", "At": "12 Cs (6 at 4.05 and 6 at 4.34 Å)"}, "lowest_mixture_of_other_formulas": [{"formula": "Cs7O2At3", "space_group": "Cmmm", "share_of_atoms": 0.8, "formation_energy_eV_per_atom": -1.419, "structure_is_by_analogy": true}, {"formula": "Cs2O", "space_group": "R-3m", "share_of_atoms": 0.2, "formation_energy_eV_per_atom": -1.195, "structure_is_from": "the Materials Project"}], "energy_above_that_mixture_meV_per_atom": -62}, "notes_on_the_results": {"notes": ["The relaxed crystal is itself among the listed phases, one built by analogy with a form of Cs₃OI.", "No moments survive from a start with parallel spins.", "The band gap is direct, at Γ."]}, "run_times": {"relaxation_and_ground_state": ["The learned potential PET-MAD, first guess at the structure, which DFT may not use (10 atoms): 12 s on 4 vCPUs (AMD EPYC).", "Our DFT code, r²SCAN+rVV10 single point, 2 runs (10 atoms): 31 s (3×3×3 k-mesh) and 87 s (36 k-points, spin-polarised) on 4 vCPUs (Intel Xeon).", "Our DFT code, r²SCAN+rVV10 relaxation (10 atoms, 36 k-points, 15 steps): 6.3 min on 4 vCPUs (Intel Xeon).", "Our DFT code, r²SCAN+rVV10 relaxation (10 atoms, 150 k-points, 2 steps): 33 s on 16 vCPUs (Intel Xeon).", "Our DFT code, r²SCAN+rVV10 single point with band energies (10 atoms, 36 k-points, bands at 40 k-points): 24 s on 16 vCPUs (Intel Xeon).", "Our DFT code, r²SCAN+rVV10 single point with band energies (10 atoms, 36 k-points, bands at 4 k-points): 25 s on 4 vCPUs (Intel Xeon).", "Our DFT code, r²SCAN+rVV10+SOC single point with band energies (10 atoms, 3×3×3 k-mesh, bands at 9 k-points): 48 s on 16 vCPUs (Intel Xeon).", "Together these used 63 vCPU-minutes."]}}